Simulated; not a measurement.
{"formula": "Li3Mn4PaO12", "space_group": "Im-3", "property": "electric field gradients and quadrupole couplings", "method": {"name": "r²SCAN+U (U = 1.7 eV on Mn)", "program": "dft", "known_error": "In our tests on 74 crystals, none a known magnet or with a U, 83 quadrupole couplings lay typically 10% from the measured ones, but small ones can be far off, and in four salts with nearly degenerate d orbitals Fe's Mössbauer splittings were mostly 1.6 to 3 times too large."}, "notes": ["The gradients are for atoms at rest. Vzz is the tensor's principal value of largest size. A coupling is the size of eQVzz/h, for the isotope's tabulated quadrupole moment Q (Stone, IAEA, INDC(NDS)-0833, 2021).", "Spin–orbit coupling is left out, which can move the gradients at and beside Pa. In our tests it moved some heavy elements' by next to nothing, and Bi's in Bi₂Se₃ by over half.", "The gradients are those of the magnetic state, whose order, uneven filling of the orbitals or slight distortion can give a site a gradient or an asymmetry that the structure's symmetry forbids. Where it makes a site's atoms differ, the largest is given. An NQR line leaves out the hyperfine field of that order, which would split it.", "The remaining notes are on the crystal's structure and ground state.", "Few compounds of Pa have been made, so a missing competing phase is likelier than usual.", "In our tests on oxides, the gap in r²SCAN with a U missed measured ones by 0.5 eV on average, and was about as often too wide as too narrow.", "r²SCAN+U can choose the wrong magnetic order, or give one to a crystal that really has none."], "values": {"sites": {"Li": {"Vzz_1e21_V_per_m2": 0.35, "asymmetry": 0.2, "isotope": "7Li", "quadrupole_coupling_size_MHz": 0.334, "highest_NQR_line_MHz": 0.168}, "Mn": {"Vzz_1e21_V_per_m2": -1.99, "asymmetry": 0.0, "Vzz_axis": "along ⟨111⟩", "isotope": "55Mn", "quadrupole_coupling_size_MHz": 15.8, "highest_NQR_line_MHz": 4.75}, "Pa": {"Vzz_1e21_V_per_m2": 0.0}, "O": {"Vzz_1e21_V_per_m2": 8.48, "asymmetry": 0.25, "isotope": "17O", "quadrupole_coupling_size_MHz": 5.25, "highest_NQR_line_MHz": 1.55}}}, "structure": {"cell": {"a": 7.215}, "sites": [["Li", "6b", 0, 0.5, 0.5], ["Mn", "8c", 0.25, 0.25, 0.25], ["Pa", "2a", 0, 0, 0], ["O", "24g", 0, 0.1814, 0.2873]], "relaxed_in": "r²SCAN+U (U = 1.7 eV on Mn)", "starting_structure": "a calculated one from the Alexandria database"}, "ground_state": {"method": "r²SCAN+U", "program": "dft", "energy_above_hull_meV_per_atom": 91, "magnetic_order": "ferromagnetic"}, "notes_on_the_results": {"notes": ["Among the atoms of Mn, Vzz lies along 4 different directions.", "By Löwdin's projections, Mn's d orbitals hold 4.97 electrons, and dxy + dx²−y² − (dxz + dyz)/2 − dz² is −0.02, with z along the axis of Vzz. These counts move charge from anions to cations, so they compare only between sites with like neighbours, and to about 0.03 electron. A positive imbalance makes Vzz more positive, but uneven p orbitals, which aren't counted, often outweigh it."]}, "run_times": {"this_property": ["r²SCAN+U single point with electric field gradients (20 atoms, 6×6×6 k-mesh, spin-polarised): 44 s on 4 vCPUs (Intel Xeon).", "r²SCAN+U single point (20 atoms, 6×6×6 k-mesh, spin-polarised): 51 s on 4 vCPUs (Intel Xeon).", "Together these used 6.3 vCPU-minutes."]}}